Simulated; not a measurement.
{"formula": "YSc3Se6", "space_group": "P2_1/m", "property": "point defect", "of": {"defect": "Y vacancy"}, "method": {"name": "HSE06 supercell at one k-point, with the atoms held where r²SCAN left them after a search in PBEsol, and corrected for its size", "program": "VASP 6.6.1, with our DFT code for the band gap and the permittivities, and pydefect 0.10.1 for the correction"}, "notes": ["Charges from +1 to −3 were calculated, in a supercell of 60 atoms whose images lie 11.4 Å apart. There, at one mean-value k-point, away from Γ, VASP relaxed 37 defect structures with PBEsol, and then, with r²SCAN, the best at each charge that the defect held. A relaxation stops, often at its first step in the second functional, once it is predicted to gain under 4 meV more in the first or 8 meV in the second, and that gain is counted. One that runs out of steps may have up to 50 meV left. The size correction (after Kumagai and Oba) uses a static permittivity of 18 to 22 by axis.", "At a charge of −1 or above, the vacancy's holes can bond the anions around it in many ways. So further starting structures brought those anions together, or moved one towards the empty site. The most promising new structures, if any, were also relaxed in r²SCAN, and count where it finds them clearly lower. A still lower one isn't ruled out.", "Only the nearest neighbours are listed, so longer bonds may be left out."], "caution": "Some of these results are doubtful; see the notes after them.", "structure": {"cell": {"a": 11.561, "b": 3.909, "c": 11.381, "beta": 112.37}, "sites": [["Y", "2e", 0.0491, 0.25, 0.2056], ["Sc", "2e", 0.1662, 0.25, 0.5957], ["Sc", "2e", 0.437, 0.25, 0.338], ["Sc", "2e", 0.7058, 0.25, 0.9802], ["Se", "2e", 0.1064, 0.25, 0.9684], ["Se", "2e", 0.3923, 0.25, 0.5616], ["Se", "2e", 0.4534, 0.25, 0.113], ["Se", "2e", 0.7418, 0.25, 0.757], ["Se", "2e", 0.7911, 0.25, 0.2385], ["Se", "2e", 0.9264, 0.25, 0.5878]], "relaxed_in": "r²SCAN", "starting_structure": "a calculated one from the Alexandria database"}, "values": {"host_band_gap_eV": 1.17, "stable_charges": [1, -1, -3], "further_charges_may_be_stable": true, "transition_levels": [{"charges": "+1/-1", "above_valence_band_eV": 0.06, "below_conduction_band_eV": 1.11}, {"charges": "-1/-3", "above_valence_band_eV": 0.5, "below_conduction_band_eV": 0.67}]}, "ground_state": {"method": "r²SCAN", "program": "our DFT code", "energy_above_hull_meV_per_atom": 38, "magnetic_order": "none"}, "notes_on_the_results": {"notes": ["VASP then ran HSE06 on four of the defect's structures and on the perfect cell, with the atoms held. Those are the states that were stable in r²SCAN or might become so, and the hybrid hasn't tested any other charge. The valence-band top is the perfect cell's highest level, moved by r²SCAN's step from its k-point to the true top, and the gap of 1.2 eV is HSE06's by our DFT code.", "As the Fermi level rises through the gap, the defect's charge goes from +1 to −1, then −3. (+1/−1) lies 0.06 eV above the valence-band top and 1.11 eV below the conduction-band bottom. It takes more than one electron at once, but there the charge 0 lies 0.04 eV higher by a hydrogen-like estimate, so near that a negative U isn't shown. (−1/−3) lies 0.50 eV above the valence-band top and 0.67 eV below the conduction-band bottom. It takes more than one electron at once (negative U), and there the charge −2 lies 0.11 eV higher.", "Counting from the valence-band top, the study from r²SCAN's energies, in the same gap, has (0/−1) shallow, about 0.025 eV from the valence-band top by a hydrogen-like model; (−1/−3) at 0.41 eV.", "At a charge of −3, its 8 nearest Se (at first 2.87 to 3.14 Å away) move by up to 0.2 Å outwards. At a charge of −1, its 8 nearest Se (at first 2.87 to 3.14 Å away) move by up to 0.3 Å outwards and 0.5 Å inwards, and two Se have formed a bond of 2.47 Å. At a charge of +1, one Se atom nearby moves 2.1 Å towards the site, and then has 3 Se at 2.41 to 2.74 Å and 1 Sc at 2.87 Å.", "A charge of 0 came out stable in r²SCAN, and here its energy is only an estimate, so the level that skips it may be false.", "The level (+1/−1) lies so near the valence-band top that the charge +1 may not be stable.", "The remaining notes are on the crystal's structure and ground state.", "At its size, the gap in r²SCAN is typically 20 to 40% too narrow, by our tests, and can be under half the real one."], "on_the_method": {"known_error": "This sort of defect wasn't checked systematically, but donors' levels deeper than 0.1 eV were 0.3 eV from measured ones on average, and anion vacancies' 0.5 eV."}}, "run_times": {"this_property": ["Our DFT code, r²SCAN single point (20 atoms, 24 k-points): 44 s on 4 vCPUs (Intel Xeon).", "Our DFT code, HSE06 single point (20 atoms, 48 k-points): 3.9 min on 32 vCPUs (Intel Xeon).", "Our DFT code, r²SCAN single point with band energies (20 atoms, 48 k-points, bands at 4 k-points): 11 s on 16 vCPUs (AMD EPYC).", "Our DFT code, r²SCAN DFPT Γ-point phonons, permittivity and Born charges with their ground state (20 atoms, 90 k-points, further k-points of its own for the field's response): 5.5 min on 16 vCPUs (AMD EPYC).", "pydefect, finite-size charge corrections, 44 runs: 2 to 3 s each on 4 vCPUs, summing to 96 s.", "Its runs, timed or not, include those on the perfect crystal, and the semilocal search for the defect's structures."]}}